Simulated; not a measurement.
{"formula": "MoCr2", "space_group": "Cmcm", "property": "orbital make-up of the electronic states", "method": {"name": "r²SCAN, with Löwdin's projections of the states", "program": "our DFT code", "known_error": "In our tests on 61 crystals, our DFT code and VASP agreed within 0.05 eV on a centre and 1 point on a share nine times in ten, but another choice of orbitals often changes a share by 10 to 60% of itself, and typically moves a centre by 0.1 eV, or by 0.3 for an early metal's d and 0.7 for a metal's p."}, "notes": ["Our DFT code projects the states on free atoms' orbitals, made orthogonal by Löwdin's method, and our own script averages over energy, so counts and shares are approximate.", "A shell's centre is the mean energy of the middle 80% of its filled states, over all its element's atoms, and its marks are the means around their 10% and 90% points. Its count includes its share of the bonds, so a formally empty shell has one too.", "Energies are from the Fermi level, and states are counted down to −17 eV. A shell may have gaps between its marks, so its centre is a mean and needn't be a level. Weight in a distant band can pull a mark far out, and the centre too.", "Densities of states are of both spins, and are converged to about 5%, except beside narrow peaks and in dips. Those at the Fermi level are averaged over about 0.1 eV, so beside a steep edge they take in its tail.", "The rest of the states lies in shells that aren't named, such as most elements' outer s, or in no orbital, as between the atoms. Most metals' empty p shells aren't projected on, so their neighbours' counts and shares take in part of that weight.", "The remaining notes are on the crystal's structure and ground state.", "r²SCAN puts the magnetic metals Cr, Fe and Co too low in energy beside many of their compounds, so one that has been made can seem unstable, most of all where that element is among its competing phases.", "r²SCAN can give a metal moments that are too large, or that the real one lacks, and can choose the wrong order."], "structure": {"cell": {"a": 3.014, "b": 12.769, "c": 4.243}, "sites": [["Mo", "4c", 0, 0.0853, 0.25], ["Cr", "4c", 0, 0.4167, 0.25], ["Cr", "4c", 0, 0.7488, 0.25]], "relaxed_in": "r²SCAN", "starting_structure": "a calculated one from the Alexandria database"}, "values": {"filled_shells": {"Mo 4d": {"electrons_per_atom": 5.2, "centre_eV": -2.84, "lower_mark_eV": -4.5, "upper_mark_eV": -1.0}, "Cr 3d": {"electrons_per_atom": 5.0, "centre_eV": -2.37, "lower_mark_eV": -4.0, "upper_mark_eV": -1.0}}, "states_at_the_fermi_level_per_eV_per_atom": 0.28, "mean_states_per_eV_per_atom_in_ranges_from_the_fermi_level": {"−1.5 to 0 eV": 0.81, "−0.3 to 0 eV": 0.29, "0 to 0.3 eV": 0.28, "0 to 1.5 eV": 1.2}, "shares_at_the_fermi_level_percent": {"Cr 3d": 49, "Mo 4d": 30, "the rest": 21}, "states_at_the_fermi_level_per_eV_per_atom_of_its_element": {"Mo 4d": 0.25, "Cr 3d": 0.21}}, "ground_state": {"method": "r²SCAN", "program": "our DFT code", "energy_above_hull_meV_per_atom": 146, "magnetic_order": "antiferromagnetic"}, "notes_on_the_results": {"notes": ["Within 1.5 eV of the Fermi level the density of states, per eV and atom and averaged over about 0.1 eV, is highest (2.29) at +0.95 eV. Within 1.5 eV of the Fermi level it is lowest (0.28) at +0.05 eV."]}, "run_times": {"this_property": ["Our DFT code, r²SCAN single point with density of states (12 atoms, 324 k-points, 2,112-point k-mesh for the density of states, spin-polarised): 70 s on 16 vCPUs (Intel Xeon)."]}}